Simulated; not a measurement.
{"formula": "CuTeF6", "space_group": "P-1", "property": "refractive index and optical absorption", "method": {"name": "r²SCAN by independent particles, moved to HSE06's gap, without excitons, local fields, phonons or spin–orbit coupling", "program": "dft", "known_error": "We have no test on magnets, and in our tests on 54 other crystals with direct gaps over 1.2 eV, it missed the refractive index measured below the gap by 3% on average."}, "notes": ["Spin–orbit coupling, which is left out, may change the gap and this spectrum.", "The onsets share the error of HSE06's gap. In our tests on 44 magnetic insulators of 3d metals, HSE06 missed the measured gap, mostly an edge of absorption, by 0.7 eV on average, and was usually too wide.", "The remaining notes are on the crystal's structure and ground state.", "r²SCAN can choose the wrong magnetic order, or give one to a crystal that really has none."], "caution": "Some of these results are doubtful; see the notes after them.", "structure": {"cell": {"a": 5.199, "b": 5.235, "c": 5.59, "alpha": 62.84, "beta": 89.69, "gamma": 62.12}, "sites": [["Cu", "1a", 0, 0, 0], ["Te", "1f", 0.5, 0, 0.5], ["F", "2i", 0.1234, 0.1199, 0.2402], ["F", "2i", 0.2346, 0.1319, 0.7547], ["F", "2i", 0.395, 0.4842, 0.2586]], "relaxed_in": "r²SCAN", "starting_structure": "a calculated one from the Open Quantum Materials Database"}, "values": {"refractive_index_at_long_wavelengths": 1.78, "electronic_permittivity": 3.18, "refractive_index_at_589_nm": 1.89, "refractive_index_at_589_nm_by_polarisation": {"perpendicular to the ac plane": 1.69, "at 33° from a": 1.94, "at 33° from c": 2.02}, "birefringence_at_long_wavelengths": 0.213, "birefringence_at_589_nm": 0.326, "abbe_number": 7.2, "onset_of_direct_absorption_at_1_per_μm_eV": 3.0, "onset_above_band_gap_eV": 0.34, "onset_of_direct_absorption_at_10_per_μm_eV": 3.03, "direct_absorption_at_589_nm_per_μm": 0, "efficiency_of_an_ideal_solar_cell_0.5_μm_thick_by_direct_absorption_percent": 4.0}, "ground_state": {"method": "r²SCAN", "program": "dft", "energy_above_hull_meV_per_atom": 119, "magnetic_order": "antiferromagnetic"}, "notes_on_the_results": {"notes": ["Every transition is moved up by 2.40 eV, which makes the least direct gap 3.00 eV, as in HSE06. The band gap in HSE06 is 2.66 eV, and without phonons nothing is absorbed between the two.", "The transition across r²SCAN's least direct gap is weak: its Kane energy 2|p|²/m is 0.14 eV, as a mean over polarisations. No transition at that point up to 3.0 eV higher has a mean Kane energy of 1 eV. But absorption is strong just above that gap, so the transition across the least direct gap doesn't describe the edge.", "Some polarisation reaches 1 per μm at 3.00 eV, and at 3.13 eV all of them do, a spread of 0.13 eV. The first polarisation lies at 28° from a and the last nearly perpendicular to the ac plane, 90° apart.", "Up to 10 eV, the mean ε₂, smoothed by 0.1 eV, has peaks of 2.6 at 3.2 eV, 2.7 at 4.0 eV and 3.8 at 7.7 eV.", "Sunlight (AM1.5G) offers 4.4 mA/cm² above the band gap of 2.66 eV, of which a film 500 nm thick on a mirror, with no reflection at its front, absorbs 1.9 by direct transitions. With only the radiative loss of a perfect absorber with that gap, a film's efficiency would be 4.0%. With so indirect a gap a real film also absorbs with a phonon's help, as silicon does, and could be far more efficient. That is as uncertain as the absorption near the edge.", "The shift exceeds the gap that it corrects, so the strength of the absorption near the edge is uncertain. Where that absorption is strong, the index is uncertain too, even at long wavelengths. In a magnet one shift for all transitions is crude, and those within an ion's own shell, which colour many such crystals, are missing. If p, d or f levels of Te form a band edge, spin–orbit coupling mixes them, which can brighten a weak or forbidden transition, though not one that parity forbids, and can shrink the spread between polarisations.", "The remaining notes are on the crystal's structure and ground state.", "The crystal's relaxation began in space group R-3 with 8 atoms in the primitive cell, and didn't keep that symmetry.", "Without a U, the gap in r²SCAN of a compound with moments on an open d shell can be several times too narrow."]}, "run_times": {"this_property": ["HSE06 single point with band energies (16 atoms, 32 k-points, bands at 2 k-points, spin-polarised): 42 s on 16 vCPUs (AMD EPYC).", "r²SCAN single point with independent-particle optics (16 atoms, 168 k-points, 84-point k-mesh for the optics, 127 bands, k·p interpolation between the k-points, spin-polarised): 48 s on 16 vCPUs (AMD EPYC).", "r²SCAN single point with independent-particle optics (16 atoms, 168 k-points, 1 k-point for the optics, 22 empty bands, spin-polarised): 55 s on 16 vCPUs (AMD EPYC).", "Together these used 39 vCPU-minutes."]}}